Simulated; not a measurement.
{"material": "amorphous Ga₅₂In₃₅W₁₃ oxide", "family": "amorphous oxide semiconductors", "design": {"base": "Ga", "second": "In", "second_percent": 35, "third": "W", "third_percent": 13, "fourth": null, "fourth_percent": 0}, "nominal_atomic_percent": {"Ga": 19.29, "In": 12.99, "O": 62.89, "W": 4.82}, "method": "One cell of this glass, which learned potentials quenched from the melt and DFT then relaxed. One cell's values scatter about the glass's. Springs kept the hot anions from pairing. So fast a quench leaves more disorder than a real glass has, and the composition may really crystallise or unmix. VASP then calculated the cells in r²SCAN+rVV10 at one k-point, without spin. A cell counts as relaxed if no force is over 0.15 eV/Å. A learned potential proposes how the ions follow a strain or a field, and directions in which it slides are pinned. That can leave one cell's modulus a fifth too high. The moduli are Voigt's averages, an upper bound. Neighbours are counted within 1.32 times the cation's usual distance to its three nearest anions, and their means are over the cations. The mean bond length averages each kind of bond's median. The formation energy is from the elements' crystals and molecules, whose runs had their own cutoff and k-meshes, with no correction. The electrons' responses are plain r²SCAN's. The spectrum is of independent electrons on a finer mesh, with the empty bands raised by HSE06's shift. Tauc's line is fitted where α is 30,000 to 200,000 per cm, and no gap is given where it ends well below the cells' lowest transitions. The index is at 633 nm, from ε∞ in a finite field, with that spectrum's dispersion.", "check_against_measurements": {"summary": "Against measurements on dense films and bulk glasses of oxides and oxynitrides, this method's mean error, and its root-mean-square error in a change, were: density 1% low and 5% (45 cases); Young's modulus 18% low and 21% (29 cases); index 1% high and 3% (34 cases); dielectric constant κ 3% low and 37% (76 cases); Tauc gap 13% low and 23% (31 cases, and 1 with no value). Over amorphous materials of all sorts, they were 1% high and 2% for 50 bond lengths, and 1% high and 13% for 53 coordination numbers. No formation energy or thermal conductivity was compared.", "properties": {"density": {"bar": "met", "least_change_taken_as_resolved": "12%"}, "Young's modulus": {"bar": "missed, with an error in a change of 21% (23% among films), against a bar of 11% and 64% for predicting no change", "least_change_taken_as_resolved": "26%"}, "refractive index": {"bar": "missed, with an error in a change of 4.1% among films, against a bar of 3.5% and 19% for predicting no change", "least_change_taken_as_resolved": "7%"}, "dielectric constant κ": {"bar": "missed, with an error in a change of 37% (45% among films), against a bar of 15% and 90% for predicting no change", "least_change_taken_as_resolved": "57%"}, "mean bond length": {"bar": "missed, with an error in a change of 2.7% among films, against a bar of 2% and 22% for predicting no change", "least_change_taken_as_resolved": "4%"}, "mean coordination number": {"bar": "missed, with an error in a change of 13% (15% among films), against a bar of 10% and 69% for predicting no change", "least_change_taken_as_resolved": "17%"}}}, "atoms_in_the_cell": {"Ga": 19, "In": 13, "O": 63, "W": 5}, "density_g_per_cm3": 6.158, "youngs_modulus_gpa": 82.998, "mean_coordination": 4.892, "mean_bond_length_angstrom": 1.97, "formation_energy_ev_per_atom": -1.981, "static_dielectric_constant": 14.023, "refractive_index": 2.001, "tauc_gap_ev": 3.346, "bulk_modulus_gpa": 90.922, "shear_modulus_gpa": 30.789, "electronic_dielectric_constant": 3.834, "hse06_gap_between_levels_at_gamma_ev": 3.168, "failures": [], "structure_from_the_learned_potential": {"cubic_cell_side_angstrom": 10.883, "positions_angstrom": {"Ga": [[1.159, 1.646, 9.726], [2.151, 3.042, 7.376], [9.053, 0.162, 8.893], [9.626, 9.063, 0.555], [9.937, 6.348, 7.509], [10.829, 9.193, 6.32], [3.088, 10.812, 7.525], [2.631, 7.907, 6.976], [0.841, 1.207, 5.309], [9.013, 0.426, 5.817], [7.073, 2.809, 5.739], [7.32, 4.661, 8.289], [0.924, 0.259, 1.968], [10.531, 5.968, 10.587], [6.503, 9.155, 0.644], [5.267, 3.513, 10.764], [2.197, 4.467, 10.84], [9.847, 3.55, 6.503], [5.818, 0.893, 9.236]], "In": [[1.705, 7.76, 1.829], [3.581, 10.552, 0.177], [7.743, 8.016, 5.549], [4.336, 6.917, 10.113], [0.614, 6.311, 4.766], [2.782, 9.619, 4.536], [8.453, 10.645, 2.934], [1.549, 8.445, 9.577], [7.535, 8.046, 8.921], [8.826, 2.913, 10.209], [5.878, 10.391, 6.122], [5.996, 4.562, 3.114], [8.784, 6.734, 2.367]], "O": [[4.624, 1.979, 10.073], [6.67, 0.627, 2.198], [8.109, 6.331, 7.91], [8.823, 2.427, 1.546], [3.742, 2.866, 3.691], [10.783, 6.877, 8.991], [1.573, 3.005, 5.544], [1.901, 1.365, 8.04], [1.646, 3.477, 9.356], [5.637, 10.342, 10.48], [2.121, 3.514, 1.613], [8.594, 3.764, 5.132], [6.388, 2.734, 4.037], [5.484, 3.112, 1.703], [10.283, 1.798, 6.403], [5.597, 8.431, 4.905], [8.04, 8.977, 1.665], [3.419, 7.666, 3.463], [10.843, 5.137, 6.428], [6.269, 7.613, 10.478], [10.144, 4.273, 0.037], [8.649, 9.512, 9.913], [4.012, 4.901, 10.633], [9.42, 10.204, 7.322], [2.893, 10.084, 9.219], [0.537, 8.824, 0.383], [4.982, 0.39, 4.372], [6.893, 4.085, 9.992], [8.975, 3.806, 8.116], [3.254, 8.323, 0.422], [2.045, 5.075, 3.862], [1.45, 8.1, 5.383], [3.783, 9.266, 6.467], [8.087, 4.726, 2.687], [10.653, 10.5, 5.008], [1.179, 1.56, 3.377], [5.37, 6.132, 7.956], [10.79, 7.045, 2.97], [4.914, 0.54, 7.652], [5.42, 6.253, 2.14], [2.887, 7.154, 8.668], [5.323, 5.53, 4.881], [1.725, 0.821, 0.387], [7.361, 1.155, 6.368], [3.965, 0.765, 1.913], [1.418, 6.085, 0.391], [9.005, 1.52, 3.987], [10.072, 10.606, 1.691], [1.189, 9.065, 7.631], [7.924, 9.988, 4.818], [5.419, 9.024, 2.185], [3.167, 6.227, 6.237], [9.256, 7.105, 0.423], [3.791, 3.774, 7.15], [2.396, 0.349, 5.745], [1.938, 9.752, 2.661], [10.709, 3.776, 3.265], [10.231, 1.338, 9.694], [6.863, 8.872, 7.213], [6.329, 4.03, 6.868], [7.623, 1.287, 9.304], [9.771, 7.6, 6.067], [7.311, 7.113, 3.737]], "W": [[4.635, 5.267, 6.579], [5.227, 7.666, 3.306], [9.068, 3.172, 3.134], [2.055, 3.337, 3.406], [5.258, 1.435, 2.906]]}}, "structure_relaxed_by_dft": {"cubic_cell_side_angstrom": 10.856, "positions_angstrom": {"Ga": [[1.163, 1.644, 9.683], [2.136, 3.049, 7.349], [9.018, 0.164, 8.868], [9.599, 9.045, 0.565], [9.918, 6.338, 7.488], [10.816, 9.16, 6.268], [3.07, 10.778, 7.499], [2.626, 7.885, 6.963], [0.827, 1.197, 5.281], [8.977, 0.411, 5.82], [7.071, 2.804, 5.726], [7.29, 4.678, 8.275], [0.919, 0.267, 1.958], [10.507, 5.956, 10.568], [6.49, 9.146, 0.661], [5.246, 3.504, 10.731], [2.164, 4.449, 10.807], [9.841, 3.538, 6.504], [5.783, 0.896, 9.207]], "In": [[1.712, 7.736, 1.845], [3.559, 10.49, 0.198], [7.707, 7.973, 5.566], [4.323, 6.89, 10.098], [0.627, 6.285, 4.754], [2.841, 9.591, 4.5], [8.437, 10.611, 2.954], [1.531, 8.426, 9.557], [7.506, 8.029, 8.916], [8.815, 2.912, 10.187], [5.861, 10.366, 6.109], [5.984, 4.543, 3.092], [8.749, 6.732, 2.368]], "O": [[4.573, 1.99, 10.02], [6.656, 0.604, 2.192], [8.078, 6.344, 7.85], [8.838, 2.438, 1.535], [3.748, 2.85, 3.675], [10.736, 6.903, 8.981], [1.555, 3.004, 5.509], [1.88, 1.351, 7.988], [1.654, 3.483, 9.281], [5.614, 10.318, 10.453], [2.108, 3.489, 1.598], [8.59, 3.779, 5.122], [6.389, 2.713, 4.02], [5.487, 3.086, 1.689], [10.256, 1.777, 6.407], [5.565, 8.391, 4.908], [8.026, 8.938, 1.696], [3.398, 7.626, 3.444], [10.854, 5.12, 6.432], [6.249, 7.593, 10.472], [10.215, 4.227, 10.854], [8.604, 9.502, 9.911], [3.987, 4.885, 10.608], [9.402, 10.142, 7.309], [2.884, 10.054, 9.2], [0.537, 8.804, 0.405], [4.948, 0.367, 4.362], [6.886, 4.097, 9.988], [8.956, 3.823, 8.11], [3.253, 8.297, 0.433], [2.067, 5.072, 3.85], [1.459, 8.093, 5.346], [3.793, 9.238, 6.459], [8.07, 4.718, 2.679], [10.588, 10.469, 4.959], [1.167, 1.561, 3.365], [5.346, 6.113, 7.957], [10.757, 7.028, 2.963], [4.887, 0.557, 7.618], [5.415, 6.23, 2.1], [2.858, 7.12, 8.663], [5.291, 5.522, 4.843], [1.72, 0.821, 0.377], [7.343, 1.159, 6.396], [3.949, 0.776, 1.892], [1.418, 6.09, 0.403], [8.974, 1.525, 3.991], [10.032, 10.605, 1.681], [1.187, 9.054, 7.607], [7.866, 9.955, 4.828], [5.399, 8.998, 2.2], [3.148, 6.2, 6.239], [9.205, 7.073, 0.412], [3.8, 3.727, 7.074], [2.37, 0.319, 5.714], [1.952, 9.737, 2.642], [10.709, 3.788, 3.272], [10.204, 1.339, 9.652], [6.835, 8.864, 7.217], [6.323, 4.044, 6.834], [7.592, 1.299, 9.29], [9.754, 7.563, 6.018], [7.276, 7.077, 3.746]], "W": [[4.628, 5.245, 6.554], [5.22, 7.616, 3.304], [9.059, 3.175, 3.135], [2.048, 3.328, 3.395], [5.241, 1.43, 2.899]]}}, "run_times": ["melt and quench on the learned potential PET-MAD-S 1.6 (with VASP's single points, to correct its pressure), 6 runs (96 to 100 atoms): 2,846 to 4,047 s each on 16 vCPUs (AMD EPYC, Intel Xeon).", "r²SCAN+rVV10 relaxation in VASP, 6 runs (96 to 100 atoms): 2,800 to 11,835 s each on 16 vCPUs (AMD EPYC, Intel Xeon).", "r²SCAN response to a field in VASP, 4 runs (96 to 100 atoms): 2,089 to 4,163 s each on 16 vCPUs (AMD EPYC, Intel Xeon).", "r²SCAN+rVV10 force constants in VASP, 4 runs (96 to 100 atoms): 1,088 to 1,925 s each on 16 vCPUs (AMD EPYC, Intel Xeon).", "r²SCAN+rVV10 elastic constants in VASP, 6 runs (96 to 100 atoms): 2,641 to 4,323 s each on 16 vCPUs (AMD EPYC, Intel Xeon).", "HSE06 levels in VASP, 4 runs (96 to 100 atoms): 291 to 392 s each on 16 vCPUs (AMD EPYC, Intel Xeon).", "r²SCAN optical spectrum in VASP, 4 runs (96 to 100 atoms): 1,449 to 3,203 s each on 16 vCPUs (AMD EPYC, Intel Xeon)."]}